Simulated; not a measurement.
{"formula": "Cu4AuZn4", "space_group": "I4/mmm", "property": "orbital make-up of the electronic states", "method": {"name": "r²SCAN, with Löwdin's projections of the states", "program": "our DFT code", "known_error": "In our tests on 61 crystals, our DFT code and VASP agreed within 0.05 eV on a centre and 1 point on a share nine times in ten, but another choice of orbitals often changes a share by 10 to 60% of itself, and typically moves a centre by 0.1 eV, or by 0.3 for an early metal's d and 0.7 for a metal's p."}, "notes": ["Our DFT code projects the states on free atoms' orbitals, made orthogonal by Löwdin's method, and our own script averages over energy, so counts and shares are approximate.", "A shell's centre is the mean energy of the middle 80% of its filled states, over all its element's atoms, and its marks are the means around their 10% and 90% points. Its count includes its share of the bonds, so a formally empty shell has one too.", "In our tests against measurement (in arXiv:1505.05245 and arXiv:2007.11150), r²SCAN put the d states of Zn and Cd 1.6 to 3.2 eV too high.", "Energies are from the Fermi level, and states are counted down to −12 eV, or −17 for Zn 3d. A shell may have gaps between its marks, so its centre is a mean and needn't be a level. Weight in a distant band can pull a mark far out, and the centre too.", "Densities of states are of both spins, and are converged to about 5%, except beside narrow peaks and in dips. Those at the Fermi level are averaged over about 0.1 eV, so beside a steep edge they take in its tail.", "These states are calculated without spin–orbit coupling, which would split Au 5d."], "caution": "Some of these results are doubtful; see the notes after them.", "structure": {"cell": {"a": 7.989, "c": 3.707}, "sites": [["Cu", "8h", 0.3274, 0.3274, 0], ["Au", "2a", 0, 0, 0], ["Zn", "8i", 0.3303, 0, 0]], "relaxed_in": "r²SCAN", "starting_structure": "a calculated one from the Alexandria database"}, "values": {"filled_shells": {"Cu 3d": {"electrons_per_atom": 9.8, "centre_eV": -3.16, "lower_mark_eV": -4.5, "upper_mark_eV": -2.3}, "Au 5d": {"electrons_per_atom": 9.8, "centre_eV": -5.33, "lower_mark_eV": -6.9, "upper_mark_eV": -2.9}, "Zn 3d": {"electrons_per_atom": 10.0, "centre_eV": -7.85, "lower_mark_eV": -8.4, "upper_mark_eV": -7.1}}, "states_at_the_fermi_level_per_eV_per_atom": 0.28, "mean_states_per_eV_per_atom_in_ranges_from_the_fermi_level": {"−1.5 to 0 eV": 0.3, "−0.3 to 0 eV": 0.28, "0 to 0.3 eV": 0.27, "0 to 1.5 eV": 0.23}, "shares_at_the_fermi_level_percent": {"Cu 3d": 13, "Au 5d": 3, "Zn 3d": 1, "the rest": 83}, "states_at_the_fermi_level_per_eV_per_atom_of_its_element": {"Cu 3d": 0.082, "Au 5d": 0.073, "Zn 3d": 0.007}}, "ground_state": {"method": "r²SCAN", "program": "our DFT code", "energy_above_hull_meV_per_atom": 36, "magnetic_order": "none"}, "notes_on_the_results": {"notes": ["Within 1.5 eV of the Fermi level the density of states, per eV and atom and averaged over about 0.1 eV, is highest (0.33) at −1.20 eV. Within 1.5 eV of the Fermi level it is lowest (0.18) at +1.45 eV.", "The rest of the states lies in shells that aren't named, such as most elements' outer s, or in no orbital, as between the atoms. At the Fermi level it is so large that the named shells are a poor description. Most metals' empty p shells aren't projected on, so their neighbours' counts and shares take in part of that weight."]}, "run_times": {"this_property": ["Our DFT code, r²SCAN single point with density of states (9 atoms, 11×11×11 k-mesh, 20×20×20 k-mesh for the density of states): 68 s on 16 vCPUs (Intel Xeon)."]}}